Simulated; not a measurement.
{"conductor": "Al3Ti (D022)", "space_group": "I4/mmm (139)", "shape": "a free-standing (101) film with both faces ending in Al that, as cut, lies 0.87 Å above the next layer, of Al", "atoms_in_the_bare_cut's_repeat": "Al4Ti", "nominal_thickness_nm_at_r²SCAN's_lattice": 0.44, "series": ["The (101) films of Al3Ti (D022) with both faces ending in Al that, as cut, lies 0.87 Å above the next layer, of Al"], "about": "The ballistic conductance counts the channels that are open along the current, with the atoms at rest. It's the most that this perfect periodic structure could pass, with ideal contacts, and isn't a resistivity: a real line conducts far less once it's longer than a mean free path, and roughness can scatter its surface's states most.", "method": "Plane-wave PAW DFT in VASP, in r²SCAN, PBEsol and RPBE, at 450 eV, with the datasets Al and Ti_pv, about 15 Å of vacuum and no dipole correction. The structure is r²SCAN's, and in PBEsol and RPBE it's scaled evenly to that method's own bulk volume, without being relaxed again. The self-consistent run, which gives the work function, has a Gaussian smearing of 0.06 eV, and k-points that span 60 Å or more. In its fixed potential we took the bands and their slopes at 354 k-points in r²SCAN, on a mesh that is 2 times as fine near the Fermi level. Our own script then continued each level linearly across its cell of that mesh, found the chemical potential at 300 K, and averaged the number of open channels over the electrons' energies. The bulk's values are calculated likewise, along the same direction. The nominal thickness is that of a layer that holds the conductor's atoms at the bulk's mean volume for an atom. The excess energy is at 0 K, over as much of the bulk crystal as its atoms make, with the rest as Al metal. That is a lower bound, as the conductor may form a richer compound before it can stand beside that element. 1 fΩ m² is 10⁻¹⁵ Ω m², and one quantum is 77.5 µS.", "structure_found_by": "It's a flat cut through the crystal. It keeps r²SCAN's bulk lattice along its plane, in the shortest repeat. PBEsol relaxed all its atoms, both as cut and from a shaken start with no symmetry. The shaken one ended no lower, to within 4 meV, so r²SCAN then relaxed the other. Longer repeats and other packings weren't searched, so it needn't be the lowest form, and a real film might reconstruct or break up. r²SCAN's relaxation has 0.1 eV of smearing, and k-points that span 40 Å or more. With those it also tried a start with parallel moments. The cell is 0.015 eV lower with moments, so it was relaxed again with them, and the other methods start from those. Each method's final run also started from larger moments, whose state is taken, with no further relaxation, if it's over 3 meV lower. Another magnetic order may be lower still.", "tests": "Our sums gave free electrons' exact conductance within 1% in one, two and three dimensions, but they can miscount at a node or a small gap, usually upwards, unless the mesh there is very fine. Several metals' bulk conductances are within about 1% of those that a second code, our DFT code, gave by another method, and CoSi's and CuAl2's within 3%. A finer mesh moved most tested bulks' by at most about 1%. In seven films, of Cu, Ru, Mo, NiAl, MoP, CoSi and NbAs, a cutoff of 600 eV, 5 Å more vacuum, denser k-points or a finer mesh for the bands moved r²SCAN's conductance by at most 1.1%, its excess energy by 0.4% and its work function by 0.03 eV (0.7%). ", "lab_check": "The conductance hasn't been checked against measurements. The work functions missed our check, on 24 clean faces of ten elements, in films of 1.5 nm or more, against Derry, Kern and Worth's recommended values (as arXiv:1902.07811 quotes them). On average r²SCAN's were 0.28 eV (5.9%) off, PBEsol's 0.20 eV (4.2%) and RPBE's 0.41 eV (8.7%), mostly too low, where our mark was 5%. Their changes between faces were 38 to 43% off, against a mark of 35%, though about 89% had the right sign.", "doubts": ["Some of these results are doubtful; see the notes after them."], "results": {"r²SCAN": {"ballistic_conductance_along": {"[010]": {"in_quanta_of_2e2_over_h_per_nm_of_width": 2.58, "per_area_of_the_cross_section_per_fOhm_m2": 0.457, "the_bulk's_per_fOhm_m2": 0.551, "over_the_bulk's": 0.83, "quanta_with_the_chemical_potential_shifted_by_eV": {"-0.2": 3.17, "-0.1": 2.87, "+0.1": 2.85, "+0.2": 3.82}, "percent_in_the_up_spin": 53, "conductivity_over_the_bulk's_if_all_states_had_one_lifetime": 0.785}, "[1-1-1]": {"in_quanta_of_2e2_over_h_per_nm_of_width": 2.57, "per_area_of_the_cross_section_per_fOhm_m2": 0.457, "the_bulk's_per_fOhm_m2": 0.516, "over_the_bulk's": 0.886, "quanta_with_the_chemical_potential_shifted_by_eV": {"-0.2": 2.64, "-0.1": 2.72, "+0.1": 2.71, "+0.2": 3.67}, "percent_in_the_up_spin": 60, "conductivity_over_the_bulk's_if_all_states_had_one_lifetime": 0.927}}, "density_of_states_at_the_chemical_potential_per_eV_and_atom_of_the_conductor": 0.328, "the_bulk's_density_of_states": 0.395, "work_function_eV": 4.02, "excess_energy_eV_per_atom": 0.752, "excess_energy_per_nominal_surface_J_m2": 1.68, "moments_in_the_atoms'_spheres_muB": {"least": -0.02, "most": 0.42, "sum": 0.36}}, "PBEsol": {"lengths_scaled_by": 0.999, "ballistic_conductance_along": {"[010]": {"in_quanta_of_2e2_over_h_per_nm_of_width": 4.41, "per_area_of_the_cross_section_per_fOhm_m2": 0.784, "the_bulk's_per_fOhm_m2": 0.55, "over_the_bulk's": 1.43, "quanta_with_the_chemical_potential_shifted_by_eV": {"-0.2": 3.73, "-0.1": 3.66, "+0.1": 5.02, "+0.2": 4.29}, "conductivity_over_the_bulk's_if_all_states_had_one_lifetime": 1.38}, "[1-1-1]": {"in_quanta_of_2e2_over_h_per_nm_of_width": 3.23, "per_area_of_the_cross_section_per_fOhm_m2": 0.575, "the_bulk's_per_fOhm_m2": 0.514, "over_the_bulk's": 1.12, "quanta_with_the_chemical_potential_shifted_by_eV": {"-0.2": 2.96, "-0.1": 2.56, "+0.1": 4.43, "+0.2": 4.3}, "conductivity_over_the_bulk's_if_all_states_had_one_lifetime": 0.96}}, "density_of_states_at_the_chemical_potential_per_eV_and_atom_of_the_conductor": 0.659, "the_bulk's_density_of_states": 0.424, "work_function_eV": 3.98, "excess_energy_eV_per_atom": 0.77, "excess_energy_per_nominal_surface_J_m2": 1.73, "moments_in_the_atoms'_spheres_muB": "none"}, "RPBE": {"lengths_scaled_by": 1.0133, "ballistic_conductance_along": {"[010]": {"in_quanta_of_2e2_over_h_per_nm_of_width": 3.28, "per_area_of_the_cross_section_per_fOhm_m2": 0.575, "the_bulk's_per_fOhm_m2": 0.537, "over_the_bulk's": 1.07, "quanta_with_the_chemical_potential_shifted_by_eV": {"-0.2": 3.82, "-0.1": 3.36, "+0.1": 4.07, "+0.2": 4.54}, "percent_in_the_up_spin": 58, "conductivity_over_the_bulk's_if_all_states_had_one_lifetime": 0.949}, "[1-1-1]": {"in_quanta_of_2e2_over_h_per_nm_of_width": 3.0, "per_area_of_the_cross_section_per_fOhm_m2": 0.526, "the_bulk's_per_fOhm_m2": 0.503, "over_the_bulk's": 1.05, "quanta_with_the_chemical_potential_shifted_by_eV": {"-0.2": 2.94, "-0.1": 2.67, "+0.1": 3.65, "+0.2": 4.39}, "percent_in_the_up_spin": 63, "conductivity_over_the_bulk's_if_all_states_had_one_lifetime": 0.948}}, "density_of_states_at_the_chemical_potential_per_eV_and_atom_of_the_conductor": 0.547, "the_bulk's_density_of_states": 0.438, "work_function_eV": 3.91, "excess_energy_eV_per_atom": 0.666, "excess_energy_per_nominal_surface_J_m2": 1.45, "moments_in_the_atoms'_spheres_muB": {"least": -0.01, "most": 0.28, "sum": 0.26}}}, "agreement_on_the_conductance_per_area": {"[010]": {"range_across_methods_as_percent_of_their_mean": 54, "it_is": "above the bulk's in some methods, and below it in others"}, "[1-1-1]": {"range_across_methods_as_percent_of_their_mean": 23, "it_is": "above the bulk's in some methods, and below it in others"}}, "inside_the_film": {"about": "In r²SCAN. The shares of the conductance along [010] weigh each state by its projections on the atoms' spheres, which favour d orbitals.", "layers": 5, "spacings_of_the_top_layers_in_the_bulk_and_here_A": [[0.872, 0.652], [0.872, 0.948], [0.872, 0.948]], "percent_of_the_conductance_by_layer_from_the_top": [["Al", 10.2], ["Al", 5.7], ["Ti", 68.3], ["Al", 5.7], ["Al", 10.2]]}, "structure_in_r²SCAN": {"repeat_A": [[3.8223, 0.0, 0.0], [1.9112, 4.6853, 0.0]], "currents'_directions": {"[010]": [1.0, 0.0, 0.0], "[1-1-1]": [0.378, 0.926, 0.0]}, "atoms_A": [["Al", 3.822, 5.759, 7.65], ["Al", 1.911, 7.489, 8.302], ["Ti", 1.911, 4.685, 9.25], ["Al", 3.822, 6.567, 10.198], ["Al", 0.0, 3.611, 10.85]], "their_moments_muB": [-0.02, -0.01, 0.42, -0.01, -0.02]}, "notes_on_the_results": {"doubts": ["It has moments in r²SCAN, unlike the bulk in these runs. r²SCAN tends to overestimate a metal's moments, so they may be too large or spurious.", "The methods differ by over half on the largest moment, which is part of their spread."]}, "run_times": ["r²SCAN relaxation of a bulk crystal, in VASP, 4 runs (1 to 4 atoms): 12 to 144 s each on 16 vCPUs (AMD EPYC).", "r²SCAN bands of a bulk crystal, in VASP (4 atoms): 1,360 s on 32 vCPUs (Intel Xeon).", "PBEsol relaxation of a bulk crystal, in VASP, 4 runs (1 to 4 atoms): 6 to 29 s each on 16 vCPUs (AMD EPYC, Intel Xeon).", "PBEsol bands of a bulk crystal, in VASP (4 atoms): 480 s on 32 vCPUs (AMD EPYC).", "RPBE relaxation of a bulk crystal, in VASP, 4 runs (1 to 4 atoms): 6 to 50 s each on 16 vCPUs (AMD EPYC).", "RPBE bands of a bulk crystal, in VASP (4 atoms): 1,020 s on 32 vCPUs (AMD EPYC).", "PBEsol relaxation of a film, in VASP, 2 runs (5 atoms): 60 to 142 s each on 16 vCPUs (AMD EPYC, Intel Xeon).", "r²SCAN relaxation of a film, in VASP, 2 runs (5 atoms): 243 to 387 s each on 16 vCPUs (AMD EPYC, Intel Xeon).", "r²SCAN single point of a film, in VASP, 2 runs (5 atoms): 302 to 436 s each on 16 vCPUs (AMD EPYC).", "r²SCAN bands of a film, in VASP (5 atoms): 1,222 s on 16 vCPUs (AMD EPYC).", "r²SCAN single point of a bulk crystal, in VASP, 2 runs (1 to 4 atoms): 20 to 881 s each on 16 vCPUs (AMD EPYC).", "PBEsol bands of a film, in VASP (5 atoms): 555 s on 16 vCPUs (AMD EPYC).", "PBEsol single point of a film, in VASP (5 atoms): 194 s on 16 vCPUs (AMD EPYC).", "PBEsol single point of a bulk crystal, in VASP, 2 runs (1 to 4 atoms): 5 to 255 s each on 16 vCPUs (AMD EPYC).", "RPBE bands of a film, in VASP (5 atoms): 580 s on 16 vCPUs (AMD EPYC).", "RPBE single point of a film, in VASP (5 atoms): 88 s on 16 vCPUs (AMD EPYC).", "RPBE single point of a bulk crystal, in VASP, 2 runs (1 to 4 atoms): 37 to 217 s each on 16 vCPUs (AMD EPYC)."]}